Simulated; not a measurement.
{"formula": "SrFeSi", "space_group": "P4/nmm", "property": "altermagnetism and spin splitting", "method": {"name": "r²SCAN+rVV10", "program": "dft", "known_error": "Its classing of a given order agreed with a second analysis for all 137 antiferromagnets in our tests, so it is as sure as the calculated order and structure."}, "notes": ["These values belong to the calculated collinear order, which may well not be the real one, and another order would have others.", "The remaining notes are on the crystal's structure and ground state.", "r²SCAN puts the magnetic metals Cr, Fe and Co too low in energy beside many of their compounds, so one that has been made can seem unstable, most of all where that element is among its competing phases.", "r²SCAN+rVV10 can give a metal moments that are too large, or that the real one lacks, and can choose the wrong order."], "caution": "The crystal's structure or ground state is in some doubt; see the notes after the results.", "structure": {"origin_choice": 2, "cell": {"a": 3.978, "c": 9.107}, "sites": [["Sr", "2c", 0.25, 0.25, 0.3034], ["Fe", "2a", 0.75, 0.25, 0], ["Si", "2c", 0.25, 0.25, 0.8592]], "relaxed_in": "r²SCAN+rVV10", "starting_structure": "a calculated one from the Alexandria database"}, "values": {"is_altermagnet": false, "largest_spin_moment_within_a_sphere_μB": 2.44}, "ground_state": {"method": "r²SCAN+rVV10", "program": "dft", "energy_above_hull_meV_per_atom": 130, "magnetic_order": "antiferromagnetic"}, "notes_on_the_results": {"notes": ["In the calculated order, spins are opposed in 3/4 of the Fe–Fe pairs at 2.81 Å and in half at 3.98 Å. The real crystal's pattern can be another.", "It isn't an altermagnet, since a translation takes one spin's atoms to the other's, which makes the two spins' bands the same at every k-point. None of the orders that were searched is one.", "The remaining notes are on the crystal's structure and ground state.", "In its magnetic order, a distortion strains the crystal by up to 1.9% and shifts atoms by up to 0.09 Å, which is averaged out in the structure that is given."]}}